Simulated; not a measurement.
{"formula": "C14H10MnN6O4", "space_group": "Cc", "property": "magnetic ground state among collinear orders", "method": {"name": "r²SCAN+rVV10", "program": "dft", "known_error": "On insulators without a U in our tests, it told rightly whether a magnet has a net moment or is an antiferromagnet in 124 of 135, missed measured ordered moments by 0.4 μB on average, and gave an order to 9 of 22 that really have none. Its competing phases and elements may have used one too. Put on one zero, their energies agreed within 0.13 meV per atom in nine of ten, but about one magnetic run in fifty ended in another state."}, "notes": ["The moments are spins alone, and a site's is that within a sphere whose radius is about 0.4 of its atom's shortest bond.", "Without a U, the gap in r²SCAN+rVV10 of a compound with moments on an open d shell can be several times too narrow."], "caution": "Some of these results are doubtful; see the notes after them.", "values": {"magnetic_order": "antiferromagnetic", "kind_of_order_is_decided_in_this_method": true, "net_moment_μB_per_formula_unit": 0.0, "site_moments_μB": {"Mn": [4.22, -4.22]}, "list_of_orders": [{"order": "the ground state's order (spins opposed in all of the Mn–Mn pairs at 5.66 Å and all at 7.82 Å)", "energy_meV_per_magnetic_atom": -7.5}, {"order": "spins opposed in all of the Mn–Mn pairs at 5.66 Å and half at 7.82 Å", "energy_meV_per_magnetic_atom": -7.5}, {"order": "spins opposed in all of the Mn–Mn pairs at 5.66 Å and none at 7.82 Å", "energy_meV_per_magnetic_atom": -7.5}, {"order": "spins opposed in half of the Mn–Mn pairs at 5.66 Å and all at 7.82 Å", "energy_meV_per_magnetic_atom": -3.8}, {"order": "parallel spins", "energy_meV_per_magnetic_atom": 0}]}, "structure": {"cell": {"a": 14.451, "b": 12.419, "c": 9.311, "beta": 108.78}, "sites": [["Mn", "4a", -0.0004, 0.1297, -0.0024], ["C", "4a", 0, 0.4025, 0.8093], ["C", "4a", 0.0109, 0.503, 0.7539], ["C", "4a", 0.0519, 0.0188, 0.2933], ["C", "4a", 0.0824, 0.3593, 0.918], ["C", "4a", 0.1002, 0.4401, 0.3053], ["C", "4a", 0.1713, 0.4159, 0.9682], ["C", "4a", 0.1821, 0.4819, 0.4127], ["C", "4a", 0.2342, 0.1223, 0.7016], ["C", "4a", 0.2759, 0.1731, 0.6034], ["C", "4a", 0.2812, 0.1377, 0.8548], ["C", "4a", 0.3616, 0.2351, 0.657], ["C", "4a", 0.3663, 0.2013, 0.9092], ["C", "4a", 0.4082, 0.2505, 0.8124], ["C", "4a", 0.4587, 0.4609, 0.1918], ["O", "4a", 0.0837, 0.0955, 0.2334], ["O", "4a", 0.0889, 0.0133, 0.9263], ["O", "4a", 0.4243, 0.3883, 0.2553], ["O", "4a", 0.4243, 0.49, 0.0571], ["N", "4a", 0.0964, 0.2633, 0.9948], ["N", "4a", 0.1862, 0.2587, 0.0868], ["N", "4a", 0.2317, 0.349, 0.0726], ["N", "4a", 0.2532, 0.1765, 0.4496], ["N", "4a", 0.3184, 0.2342, 0.4097], ["N", "4a", 0.3842, 0.2697, 0.5324], ["H", "4a", 0.1043, 0.3608, 0.259], ["H", "4a", 0.17, 0.0724, 0.6583], ["H", "4a", 0.1938, 0.1446, 0.3658], ["H", "4a", 0.251, 0.4393, 0.4507], ["H", "4a", 0.2513, 0.1005, 0.9357], ["H", "4a", 0.3038, 0.3597, 0.1394], ["H", "4a", 0.4001, 0.2113, 0.0304], ["H", "4a", 0.4313, 0.1409, 0.2727], ["H", "4a", 0.4493, 0.0399, 0.6689], ["H", "4a", 0.4745, 0.2975, 0.8548]], "relaxed_in": "r²SCAN+rVV10", "starting_structure": "a measured one from the Crystallography Open Database"}, "ground_state": {"method": "r²SCAN+rVV10", "program": "dft", "energy_above_hull_meV_per_atom": 244}, "notes_on_the_results": {"notes": ["By their coarse meshes of k-points, the list's energies can be several meV off.", "Spins are opposed in all of the Mn–Mn pairs at 5.66 Å and in all at 7.82 Å. The spins form alternating (001) layers, 4.4 Å apart.", "This is the lowest state found from nine collinear starts. The list's distances and energies, per Mn, are from rougher runs with fewer k-points, on the structure relaxed from parallel spins. With the two compared states relaxed and with the full k-points, this state lies 7.6 meV per Mn below parallel spins. The list leaves out further states, from −3.8 up."]}}